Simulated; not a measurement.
{"formula": "SrFe2As2", "space_group": "I4/mmm", "property": "the optical frequencies, with the atoms that move in each", "method": {"name": "lattice dynamics at Γ, starting from the crystal as relaxed in optB88-vdW", "program": "VASP 6.6.1", "run_in": "optB88-vdW", "as_run": ["VASP calculated the vibrations at Γ from displacements in optB88-vdW, for the relaxed crystal, in its magnetic order and averaged over that order's domains."], "in_general": "The harmonic frequencies at the zone centre of the primitive cell are calculated in the ground state's own method and magnetic order, for a metal or an insulator. They leave out the longitudinal shift, anharmonicity and the rest of the zone, so they can't show that a crystal is stable. Against 15 or more crystals' measurements, r²SCAN's and HSE06's highest frequency was typically 2 or 3% off, more if soft. Our DFT code gives the force constants, or VASP the forces on displaced atoms, from which our own scripts take them. The scripts impose the crystal's symmetry and the acoustic sum rule, and find the modes."}, "notes": ["VASP calculated the vibrations at Γ from displacements in optB88-vdW, for the relaxed crystal, in its magnetic order and averaged over that order's domains."], "values": {"lowest_optical_vibration_at_Γ_in_cm⁻¹": 108, "highest_vibration_at_Γ_without_the_longitudinal_shift_in_cm⁻¹": 282}, "structure": {"cell": {"a": 3.928, "c": 12.151}, "sites": [["Sr", "2a", 0, 0, 0], ["Fe", "4d", 0, 0.5, 0.25], ["As", "4e", 0, 0, 0.3582]], "relaxed_in": "optB88-vdW", "starting_structure": "a measured one from the Crystallography Open Database"}, "notes_on_the_results": {"notes": ["Optical vibrations at Γ in cm⁻¹, each with the element that has the largest share of its kinetic energy: 108 (×2, 75% Sr), 111 (75% Sr), 119 (×2, 72% As), 182 (100% As), 220 (100% Fe), 264 (×2, 54% Fe), 265 (59% Fe), 282 (×2, 72% Fe).", "Each element's frequency in cm⁻¹, if one of its atoms moved in every primitive cell, all in step, with the other atoms held, as a root mean square over sites and directions: Sr 95, Fe 220 and As 180. That leaves out the forces between an atom and its own copies, the nearest 3.9 Å away, so an atom that moved alone could be far faster. The root mean square of all the frequencies at Γ, with the three acoustic ones as zero, is 185 cm⁻¹."]}, "run_times": {"this_calculation": ["VASP, optB88-vdW forces in one displaced cell for Γ phonons, 12 runs (10 atoms, 504 k-points, spin-polarised): 8.8 to 66 min each on 16 vCPUs, summing to 5.7 h."]}}